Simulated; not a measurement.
{"formula": "TlBaSBr", "space_group": "R3m", "property": "electric field gradients and quadrupole couplings", "method": {"name": "r²SCAN+rVV10", "program": "dft", "known_error": "In our tests on 74 crystals, 83 quadrupole couplings of various elements lay typically 10% from the measured ones, and within 25% four times in five, though small ones can be far off."}, "notes": ["The gradients are for atoms at rest. Vzz is the tensor's principal value of largest size. A coupling is the size of eQVzz/h, for the isotope's tabulated quadrupole moment Q (Stone, IAEA, INDC(NDS)-0833, 2021).", "Spin–orbit coupling is left out, which can move the gradients at and beside Tl. In our tests it moved some heavy elements' by next to nothing, and Bi's in Bi₂Se₃ by over half.", "We haven't compared a gradient at Tl with measurement, so the known error doesn't cover it.", "The remaining notes are on the crystal's structure and ground state.", "Without spin–orbit coupling, the gap in r²SCAN+rVV10 of a halide of Tl or Pb is typically about 10% too narrow.", "With spin–orbit coupling a gap in r²SCAN+rVV10 is usually too narrow, so it needn't be nearer the real one than the gap without."], "structure": {"cell": {"a": 4.519, "c": 23.769}, "sites": [["Tl", "3a", 0, 0, 0], ["Ba", "3a", 0, 0, 0.1921], ["S", "3a", 0, 0, 0.5944], ["Br", "3a", 0, 0, 0.776]], "relaxed_in": "r²SCAN+rVV10", "starting_structure": "a calculated one from the Alexandria database"}, "values": {"sites": {"Tl": {"Vzz_1e21_V_per_m2": -3.02, "asymmetry": 0.0}, "Ba": {"Vzz_1e21_V_per_m2": 1.45, "asymmetry": 0.0, "isotope": "137Ba", "quadrupole_coupling_size_MHz": 8.3, "highest_NQR_line_MHz": 4.15}, "S": {"Vzz_1e21_V_per_m2": -0.39, "asymmetry": 0.0, "isotope": "33S", "quadrupole_coupling_size_MHz": 0.654, "highest_NQR_line_MHz": 0.327}, "Br": {"Vzz_1e21_V_per_m2": 0.99, "asymmetry": 0.0, "Vzz_axis": "along c", "isotope": "79Br", "quadrupole_coupling_size_MHz": 7.37, "highest_NQR_line_MHz": 3.69}}}, "ground_state": {"method": "r²SCAN+rVV10", "program": "dft", "energy_above_hull_meV_per_atom": 63, "magnetic_order": "none"}, "notes_on_the_results": {"notes": ["By Löwdin's projections, Br's p orbital along the axis of Vzz holds 1.79 electrons, and the two across it 1.81 each on average. These counts move charge from anions to cations, so they compare only between sites with like neighbours, and to about 0.03 electron. In our tests an imbalance of under 0.2 electron followed the gradient poorly."]}, "run_times": {"this_property": ["r²SCAN+rVV10 single point with electric field gradients (4 atoms, 256 k-points): 21 s on 4 vCPUs (Intel Xeon).", "r²SCAN+rVV10 single point (4 atoms, 256 k-points): 9 s on 4 vCPUs (AMD EPYC).", "Together these used 2.0 vCPU-minutes."]}}